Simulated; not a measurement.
{"formula": "Y3WO7", "space_group": "Cmcm", "property": "relaxed structure and formation energy", "method": {"name": "r²SCAN+U (U = 3 eV on W)", "program": "dft", "known_error": "On oxides and halides with a U in our tests, it missed measured formation enthalpies by 0.03 eV per atom and volumes by 1% on average."}, "notes": ["A learned potential took the relaxation's first steps, and DFT finished it. No distortion of lower symmetry was looked for, except any that an order of spins or orbitals brings, so the crystal may be unstable against one.", "The values with spin–orbit coupling rest on a further run, with no atom moved and the spins started along c. All the others leave it out.", "The hull is built from a list of measured and predicted phases of these elements, in the same method. Most of those were relaxed by a learned potential and then loosely by DFT, which in a few left the potential's cell as it was.", "The energies of the metals with a U, and of O₂, F₂ and Cl₂, each have a shift that is fitted to measured formation enthalpies.", "A label such as Y1 counts that element's sites, in the structure's order.", "The formation energy is relative to hcp Y (ferromagnetic in r²SCAN+U, unlike the real metal; the moments lower it by about 40 meV per atom), W's fitted energy and O₂'s fitted energy.", "The formation energy isn't corrected for spin–orbit coupling.", "The gap in r²SCAN+U may be too narrow, but a U on Mo or W can also open a gap in a crystal that is really a metal.", "The magnetic orders were compared without spin–orbit coupling, which is strong on W, and can change which is lowest.", "r²SCAN+U can choose the wrong magnetic order, or give one to a crystal that really has none.", "A U can give moments to a compound with one d electron that really has none, as it does the metal SrVO₃, and VO₂, whose ions really pair."], "caution": "Some of these results are doubtful; see the notes after them.", "values": {"formation_energy_eV_per_atom": -3.459, "energy_above_hull_meV_per_atom": 15, "band_gap_eV": 1.49, "gap_is_direct": false, "least_direct_gap_eV": 1.5, "density_g_per_cm3": 6.5, "volume_Å3_per_atom": 13.06, "magnetic_order": "ferromagnetic", "kind_of_order_is_decided_in_this_method": false, "net_moment_μB_per_formula_unit": 1.0, "band_gap_with_spin_orbit_eV": 1.48, "dimensions_of_bonding": 3, "is_polar": false, "nearest_neighbours_Å": {"W–O": 1.96, "Y–O": 2.2}, "neighbours": {"Y1": "8 O (2 at 2.31, 2 at 2.34 and 4 at 2.59 Å) [distorted YO₈ cube]", "Y2": "7 O at 2.20 to 2.41 Å", "W": "6 O (4 at 1.96 and 2 at 2.01 Å) [WO₆ octahedron, angles 81 to 99°]", "O1 and O3": "4 Y at 2.20 to 2.34 Å", "O2": "2 W at 2.01 Å (135° apart) and 2 Y at 2.41 Å", "O4": "1 W at 1.96 Å and 3 Y (1 at 2.28, 1 at 2.39 and 1 at 2.59 Å)"}, "shortest_distances_of_other_pairs_Å": {"Y–Y": 3.45, "Y–W": 3.52, "W–W": 3.71}, "lowest_mixture_of_other_formulas": [{"formula": "Y6WO12", "space_group": "R-3", "share_of_atoms": 0.576, "formation_energy_eV_per_atom": -3.675, "structure_is_from": "the Materials Project"}, {"formula": "Y2WO6", "space_group": "P2/c", "share_of_atoms": 0.409, "formation_energy_eV_per_atom": -3.321, "structure_is_from": "the Materials Project"}, {"formula": "W", "share_of_atoms": 0.015}], "energy_above_that_mixture_meV_per_atom": 15}, "structure": {"cell": {"a": 7.408, "b": 10.46, "c": 7.417}, "sites": [["Y", "4a", 0, 0, 0], ["Y", "8g", 0.2332, 0.2659, 0.25], ["W", "4b", 0, 0.5, 0], ["O", "4c", 0, 0.136, 0.25], ["O", "4c", 0, 0.4264, 0.25], ["O", "4c", 0, 0.8688, 0.25], ["O", "16h", 0.198, 0.3773, 0.5286]], "relaxed_in": "r²SCAN+U (U = 3 eV on W)", "before_relaxation": {"source": "a calculated one from the Alexandria database", "space_group": "C222_1", "cell": {"a": 7.538, "b": 10.583, "c": 7.501}, "sites": [["Y", "4a", 0.0196, 0, 0], ["Y", "8c", 0.2329, 0.266, 0.7534], ["W", "4a", 0.5004, 0, 0], ["O", "4b", 0, 0.131, 0.25], ["O", "4b", 0, 0.5741, 0.25], ["O", "4b", 0, 0.8632, 0.25], ["O", "8c", 0.1912, 0.3743, 0.0331], ["O", "8c", 0.2031, 0.378, 0.473]]}}, "notes_on_the_results": {"notes": ["The crystal's relaxation began in space group C222_1 with 22 atoms in the primitive cell, and ended within 0.03 Å of the higher symmetry of space group Cmcm.", "Another structure of this formula, one from Alexandria in space group C222_1, is level with the crystal, and has nearly the same volume.", "The lowest calculated mixture of competing phases rests on the fitted energy of W, with which that metal's compounds are usually off by 0.1 eV for each of its atoms, and seldom by over 0.3. Alloys and other metal-rich compounds of W are left out in r²SCAN+U, and one of them might lower the mixture.", "The magnetic order is undecided, since the lowest states are too close to rank with confidence.", "The gap depends on the order: in r²SCAN+U and on the same k-points, another state, with opposed spins and no net moment, has a gap that is 0.16 eV wider.", "Occupations of the d shells' natural orbitals, out of 1 for each spin, with U = 3 eV on W: W, majority 0.97, 0.39, 0.37, 0.28, 0.26 and minority 0.38, 0.35, 0.25, 0.24, 0.18.", "The electrons with a U may settle in several states, and this is the lowest that a search found in this cell.", "The band gap is indirect, from a point near k = (0, 0, 0.2) to Γ. At their nearest, the two edges' k-points lie 0.17 Å⁻¹ apart. Both edges of the gap belong to the majority spin. The least direct gap within one spin lies at Γ. Here k is in the reciprocal axes of the conventional cell."]}, "run_times": {"relaxation_and_ground_state": ["The learned potential PET-MAD, first guess at the structure, which DFT may not use (22 atoms): 16 s on 4 vCPUs (Intel Xeon).", "r²SCAN+U single point, 11 runs (22 atoms): from 25 s (3×3×3 k-mesh, light settings) to 80 s (36 k-points, spin-polarised) on 4 vCPUs (Intel Xeon), summing to 11 min.", "r²SCAN+U single point, 7 runs (44 atoms, spin-polarised, light settings): from 13 s (16 k-points) to 25 s (18 k-points) on 16 vCPUs (AMD EPYC), summing to 2.1 min.", "r²SCAN+U search for the lowest filling of the orbitals, 2 runs (22 atoms, 8 k-points, spin-polarised, light settings): 33 s to 5.9 min each on 4 vCPUs (Intel Xeon).", "r²SCAN+U relaxation, 7 runs (spin-polarised): from 62 s (22 atoms, 128 k-points, 2 steps) to 9.4 min (44 atoms, 24 k-points, 17 steps) on 16 vCPUs (AMD EPYC), summing to 26 min.", "r²SCAN+U single point with band energies, 2 runs (22 atoms, 180 k-points, spin-polarised): 35 s (bands at 11 k-points) and 54 s (bands at 54 k-points) on 16 vCPUs (AMD EPYC).", "r²SCAN+U+SOC single point with band energies (22 atoms, 3×3×3 k-mesh, bands at 15 k-points): 79 s on 16 vCPUs (AMD EPYC).", "Together these used 9.3 vCPU-hours."]}}